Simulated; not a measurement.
{"what": "The passage of one Re atom through monolayer 1H-MoSe₂ with a vacancy of one Mo and all its six Se neighbours.", "series": ["Metals through monolayer 1H-MoSe₂ with a vacancy of one Mo and all its six Se neighbours (the metal changes)", "Re through openings in monolayer 1H-MoSe₂ (the opening changes)"], "method": "Plane-wave PAW DFT in our DFT code, with a smooth cutoff about 450 eV, Gaussian smearing of 0.01 eV, a dipole correction and a search for lower electronic states at each minimum and top. Structures, and every value that names no other method, are from r²SCAN+rVV10 on Γ alone, at its own lattice constant. The values of HSE06+rVV10, rev-vdW-DF2, RPBE are single points at those structures, and not their own minima or saddles. HSE06's rVV10 has our DFT code's own fitted damping. RPBE has no dispersion. Each value under energies includes the change that r²SCAN+rVV10 gave on a Γ-centred 3×3 k-mesh. The periodic cell is neutral, with one guest, and the sheet free-standing, with no substrate, metal film or field. Energies are static, with no zero-point or thermal terms, and with collinear spin and no spin–orbit coupling.", "search": "The learned potential PET-MAD-S 1.6 proposed the structures: it dropped the atom on up to ten spots of each face (or of one, where they're alike) and put it at 16 random places in the sheet, all within 3.9 Å of the defect's middle, and relaxed 1 way through, of which 1 had its minima relaxed in DFT. The minima and tops given here were then relaxed in r²SCAN+rVV10, with every atom free and the cell fixed, the tops by a climbing elastic band. The atom was also dropped into the widest channel, and straight over the potential's best landing, in r²SCAN+rVV10 itself. The path is the lowest over all those hops, which may be joined through copies by symmetry. Hops that looked far lower than the highest weren't climbed. No path was tried on which the atom stays behind in place of one of the sheet's, so a lower route may exist.", "lab_check": "The barriers are unchecked, as we found no measured one for a metal's passage through a known opening. Against related measurements, mostly on supported sheets or bulk crystals, r²SCAN+rVV10 missed two of our marks. Taking a top under the free atom's energy plus 0.3 eV as passable, it gave 4 of 5 reported outcomes (3 of them inferred with DFT's help), but not the only one that was blocked, Au at bilayer silica. For K on graphene it gave a binding 46% (0.46 eV) stronger, and a height just over 7% lower, than those on graphite, against marks of 25% and 7%. It met our marks on 6 bond lengths in graphene's holes (1.2% off on average; 4 are EXAFS fits of N-doped carbon powders) and on adatoms' sites and magnetism (5 of 6 right, but not Co's site).", "known_errors": "The search can miss a lower path or minimum. A second one, with other random starts and twice the effort, moved 5 of 58 random cases' barriers by over 0.1 eV: one down by 0.4 eV (53%), and four up by 8 to 14%. Another learned potential led DFT to a barrier over 0.1 eV lower in 2 of 27 (by 4 to 5%), and to such a deeper minimum in 1 of 28 (by 7% of its binding). Cells about twice as large moved 10 barriers by 0.05 eV on average (1.5% of their mean, but 45% of the smallest), and their binding energies by up to 7%, though the cases that depend most on the k-mesh weren't among them. In 4 cases VASP, on the same structures, differed by up to 0.02 eV in the barrier (at most 8%) and up to 0.13 eV in the binding energy (29% of that one).", "definitions": "A minimum counts if the guest has pulled none of the sheet's atoms from its place and lies within 4.7 Å of the defect's axis, or else only where no other was found. A landing is the lowest such one that an atom dropped from that side relaxed into, which can lie within the sheet, or at which the proposed paths stopped at over 2.2 Å from the middle on that side, if the way from there has the same top. A barrier is the path's top over that landing, so it leaves out the energy to get away again afterwards. The binding energy is the free atom's and the empty sheet's, less that of the deepest minimum that counts, which needn't lie on the path. A height is over the sheet's middle plane, as that lies about the atom. The solid metal is hcp Re.", "empty_sheet": {"cell": "Mo26Se48", "unstrained_lattice_constant_A": 3.304, "faces_are_alike": true, "widest_straight_channel_radius_to_the_nuclei_A": 3.23, "cell_moment_muB": {"r²SCAN+rVV10": 4.0, "HSE06+rVV10": 4.0, "rev-vdW-DF2": 0.01, "RPBE": 4.0}, "highest_filled_and_lowest_empty_level_from_the_upper_vacuum_eV": {"r²SCAN+rVV10": [-5.34, -5.01], "HSE06+rVV10": [-5.64, -4.82]}, "about": "This is the lowest form that was found from starts near the plain cut. One whose atoms have hopped to other sites could be lower.", "largest_move_as_the_opening_relaxed_A": 0.41}, "free_atom_moment_muB": {"r²SCAN+rVV10": 5.0, "HSE06+rVV10": 5.0, "rev-vdW-DF2": 5.0, "RPBE": 5.0}, "outcome": "A trap lies on the path, out of which the atom has to climb about 1.1 eV in r²SCAN+rVV10, more than the barrier from above.", "energies": {"barrier_from_above_eV": {"HSE06+rVV10": 0.69, "rev-vdW-DF2": 0.74}, "top_over_the_free_atom_eV": {"r²SCAN+rVV10": -6.71, "HSE06+rVV10": -5.86, "rev-vdW-DF2": -7.07, "RPBE": -6.37}}, "landing_from_above": {"height_A": 0.36, "nearest_neighbours_A": {"Se": [2.46, 2.46], "Mo": [2.58, 2.58, 3.02, 3.02]}, "guest_hirshfeld_moment_muB": 0.17, "guest_bader_charge_e": 0.05, "sheet_bonds_opened": ["Mo–Se from 2.65 to 4.08 Å", "Mo–Se from 2.65 to 4.08 Å"], "largest_move_of_a_sheet_atom_A": 1.36, "cell_moment_muB": {"r²SCAN+rVV10": 1.0, "HSE06+rVV10": 1.0, "rev-vdW-DF2": 1.0, "RPBE": 1.0}, "highest_filled_and_lowest_empty_level_from_the_upper_vacuum_eV": {"r²SCAN+rVV10": [-5.35, -5.04], "HSE06+rVV10": [-5.6, -4.94]}}, "top_of_the_path": {"height_A": 0.0, "nearest_neighbours_A": {"Mo": [2.38, 2.38, 3.23, 3.24], "Se": [2.46, 2.46]}, "guest_hirshfeld_moment_muB": 0.06, "guest_bader_charge_e": 0.1, "sheet_bonds_opened": ["Mo–Se from 2.65 to 4.42 Å", "Mo–Se from 2.65 to 4.43 Å", "Mo–Mo from 2.69 to 3.27 Å"], "largest_move_of_a_sheet_atom_A": 1.69, "cell_moment_muB": {"r²SCAN+rVV10": 1.0, "HSE06+rVV10": 1.0, "rev-vdW-DF2": 1.0, "RPBE": 1.0}, "highest_filled_and_lowest_empty_level_from_the_upper_vacuum_eV": {"r²SCAN+rVV10": [-5.32, -5.1], "HSE06+rVV10": [-5.57, -5.12]}, "energy_of_bending_the_sheet_alone_eV": 2.11}, "lower_minimum_with_an_atom_of_the_sheet_out_of_its_place": {"height_A": 0.03, "from_the_axis_A": 1.31, "nearest_neighbours_A": {"Se": [2.35, 2.55, 2.57], "Mo": [2.44, 2.61, 3.19, 3.22]}, "sheet_bonds_opened": ["Mo–Se from 2.65 to 5.27 Å", "Mo–Se from 2.58 to 3.55 Å"], "sheet_bonds_made": ["Mo–Se from 4.76 to 2.47 Å"]}, "path": {"about": "From above to below, in r²SCAN+rVV10, without the finer mesh. Energies count from the landing from above, and the images' include the smearing's entropy.", "steps": [{"minimum_eV": 0.0, "height_A": 0.36, "nearest_neighbours_A": {"Se": [2.46, 2.46], "Mo": [2.58, 2.58, 3.02, 3.02]}}, {"hop": "climbed", "top_eV": 0.48, "images_height_A": [0.36, 0.45, 0.43, 0.26, 0.13], "images_eV": [0.0, 0.15, 0.48, 0.37, 0.26], "images_cell_moment_muB": [1.0, 1.0, 1.0, 1.0, 1.0]}, {"minimum_eV": 0.26, "height_A": 0.13, "nearest_neighbours_A": {"Se": [2.42], "Mo": [2.72, 2.72, 2.99, 2.99, 3.06, 3.06]}}, {"hop": "climbed", "top_eV": 0.48, "images_height_A": [0.13, 0.43, 0.4, 0.36, 0.15, 0.03], "images_eV": [0.26, 0.48, 0.14, 0.07, -0.06, -0.36], "images_cell_moment_muB": [1.0, 1.0, 1.0, 1.0, 1.0, 1.0]}, {"minimum_eV": -0.36, "height_A": 0.03, "nearest_neighbours_A": {"Se": [2.35, 2.55, 2.57], "Mo": [2.44, 2.61, 3.19, 3.22]}}, {"hop": "climbed", "top_eV": 0.19, "images_height_A": [0.03, -0.04, -0.16, -0.19, -0.29], "images_eV": [-0.36, 0.06, 0.03, 0.19, -0.17], "images_cell_moment_muB": [1.0, 1.0, 1.0, 1.0, 1.0]}, {"minimum_eV": -0.17, "height_A": -0.29, "nearest_neighbours_A": {"Mo": [2.42, 2.43, 3.21], "Se": [2.44, 2.46]}}, {"hop": "climbed", "top_eV": 0.74, "images_height_A": [-0.29, -0.15, 0.0, 0.12, 0.29], "images_eV": [-0.17, 0.26, 0.74, 0.35, -0.17], "images_cell_moment_muB": [1.0, 1.0, 1.0, 1.0, 1.0]}, {"minimum_eV": -0.17, "height_A": 0.29, "nearest_neighbours_A": {"Mo": [2.42, 2.43, 3.21], "Se": [2.44, 2.46]}}, {"hop": "a copy of another by symmetry", "top_eV": 0.19, "images_height_A": [0.29, 0.19, 0.16, 0.04, -0.03], "images_eV": [-0.17, 0.19, 0.03, 0.06, -0.36], "images_cell_moment_muB": [1.0, 1.0, 1.0, 1.0, 1.0]}, {"minimum_eV": -0.36, "height_A": -0.03, "nearest_neighbours_A": {"Se": [2.35, 2.55, 2.57], "Mo": [2.44, 2.61, 3.19, 3.22]}}, {"hop": "a copy of another by symmetry", "top_eV": 0.48, "images_height_A": [-0.03, -0.15, -0.36, -0.4, -0.43, -0.13], "images_eV": [-0.36, -0.06, 0.07, 0.14, 0.48, 0.26], "images_cell_moment_muB": [1.0, 1.0, 1.0, 1.0, 1.0, 1.0]}, {"minimum_eV": 0.26, "height_A": -0.13, "nearest_neighbours_A": {"Se": [2.42], "Mo": [2.72, 2.72, 2.99, 2.99, 3.06, 3.06]}}, {"hop": "a copy of another by symmetry", "top_eV": 0.48, "images_height_A": [-0.13, -0.26, -0.43, -0.45, -0.36], "images_eV": [0.26, 0.37, 0.48, 0.15, 0.0], "images_cell_moment_muB": [1.0, 1.0, 1.0, 1.0, 1.0]}, {"minimum_eV": 0.0, "height_A": -0.36, "nearest_neighbours_A": {"Se": [2.46, 2.46], "Mo": [2.58, 2.58, 3.02, 3.02]}}], "crosses_this_far_from_the_axis_A": 0.9, "higher_paths_tops_eV": [0.89]}, "structures": {"about": "Cartesian positions in Å, from r²SCAN+rVV10, of the guest and of 24 of the sheet's atoms about its way.", "cell": [[14.866, 8.583, 0.0], [-14.866, 8.583, 0.0], [0.0, 0.0, 17.0]], "empty": ["Mo 3.23 -0.29 0.00", "Se 4.89 -0.98 1.68", "Se 4.89 -0.98 -1.68", "Se -2.96 1.71 1.56", "Se -2.96 1.71 -1.56", "Mo -1.33 2.95 0.00", "Se -1.60 4.72 1.68", "Se -1.60 4.72 -1.68", "Mo 1.36 2.97 0.00", "Se 2.98 1.72 1.58", "Se 2.98 1.72 -1.58", "Se 1.60 4.74 1.69", "Mo -1.89 -2.66 0.00", "Se 0.00 -3.44 1.58", "Se 0.00 -3.44 -1.58", "Mo 1.86 -2.65 0.00", "Se 3.29 -3.75 1.69", "Se 3.29 -3.75 -1.68", "Mo -4.96 -2.87 0.00", "Se -3.30 -3.76 1.69", "Se -3.30 -3.76 -1.69", "Se -4.89 -0.98 1.68", "Se -4.89 -0.98 -1.68", "Mo -3.22 -0.32 0.00"], "landing_from_above": ["Re -0.40 -0.23 0.44", "Mo 2.98 -0.23 -0.02", "Se 4.75 -0.93 1.63", "Se 4.77 -0.94 -1.65", "Se -1.83 1.10 1.94", "Se -3.01 1.78 -1.59", "Mo -1.26 2.64 0.03", "Se -1.65 4.54 1.63", "Se -1.61 4.58 -1.64", "Mo 1.29 2.70 -0.02", "Se 2.93 1.69 1.62", "Se 2.96 1.71 -1.66", "Se 1.57 4.58 1.63", "Mo -1.57 -2.48 -0.03", "Se 0.04 -2.13 1.94", "Se 0.03 -3.50 -1.59", "Mo 1.65 -2.41 0.03", "Se 3.10 -3.70 1.63", "Se 3.16 -3.68 -1.64", "Mo -4.86 -2.81 0.01", "Se -3.10 -3.67 1.61", "Se -3.19 -3.68 -1.66", "Se -4.73 -0.85 1.61", "Se -4.79 -0.92 -1.66", "Mo -2.94 -0.13 -0.03"], "top_of_the_path": ["Re -0.75 -0.43 0.00", "Mo 3.02 -0.28 -0.01", "Se 4.77 -0.96 1.62", "Se 4.76 -0.97 -1.67", "Se -1.47 1.01 1.86", "Se -3.10 1.90 -1.70", "Mo -1.40 2.74 -0.05", "Se -1.72 4.56 1.61", "Se -1.61 4.68 -1.70", "Mo 1.26 2.75 0.01", "Se 2.93 1.69 1.60", "Se 2.93 1.69 -1.60", "Se 1.54 4.61 1.67", "Mo -1.43 -2.71 0.06", "Se 0.10 -3.64 1.70", "Se 0.14 -1.78 -1.86", "Mo 1.67 -2.58 0.05", "Se 3.25 -3.73 1.70", "Se 3.09 -3.77 -1.61", "Mo -4.86 -2.81 0.00", "Se -3.19 -3.70 1.66", "Se -3.11 -3.71 -1.60", "Se -4.76 -0.84 1.61", "Se -4.80 -0.92 -1.66", "Mo -3.06 0.12 -0.06"]}, "run_times": ["relaxation with r²SCAN+rVV10 in our DFT code (3 atoms): 7 s on 8 vCPUs (AMD EPYC).", "starting structures, relaxed by the learned potential PET-MAD-S 1.6 (74 atoms): 54 s on 4 vCPUs (AMD EPYC).", "r²SCAN+rVV10 relaxations in our DFT code, with searches for lower electronic states, 26 runs (74 to 75 atoms): 1,106 to 4,744 s each on 16 vCPUs (AMD EPYC, Intel Xeon).", "a search for resting places and paths, by the learned potential PET-MAD-S 1.6 (75 atoms): 616 s on 8 vCPUs (AMD EPYC).", "r²SCAN+rVV10 climbing elastic band in our DFT code, with a search for lower electronic states at its top, 5 runs (75 atoms): 1,962 to 6,894 s each on 16 vCPUs (AMD EPYC, Intel Xeon).", "single points in our DFT code, with searches for lower electronic states, by r²SCAN+rVV10, rev-vdW-DF2, RPBE, 4 runs (1 to 75 atoms): 41 to 3,077 s each on 16 vCPUs (AMD EPYC, Intel Xeon).", "HSE06+rVV10 single point in our DFT code, started from r²SCAN+rVV10's, with searches for lower electronic states, 3 runs (74 to 75 atoms): 93 to 257 s each on one H100.", "single points in our DFT code, with searches for lower electronic states, by r²SCAN+rVV10 (74 atoms): 759 s on 16 vCPUs (AMD EPYC).", "HSE06+rVV10 single point in our DFT code, started from r²SCAN+rVV10's, with searches for lower electronic states (1 atoms): 19 s on one H200.", "r²SCAN+rVV10 relaxation of the solid metal in our DFT code (2 atoms): 11 s on 8 vCPUs (AMD EPYC)."]}